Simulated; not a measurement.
{"formula": "Hf2ZrPt4Sb4", "space_group": "I-42m", "property": "point defect", "of": {"defect": "Zr vacancy"}, "method": {"name": "DD-RSH-CAM supercell at one k-point, with the atoms held where r²SCAN left them after a search in PBEsol, and corrected for its size", "program": "VASP 6.6.1, with our DFT code for the band gap and the permittivities, and pydefect 0.10.1 for the correction"}, "notes": ["Charges from +4 to −4 were calculated, in a supercell of 55 atoms whose images lie 11.8 Å apart. There, at one mean-value k-point, away from Γ, VASP relaxed 23 defect structures with PBEsol, and then, with r²SCAN, the best at each charge that the defect held. A relaxation stops, often at its first step in the second functional, once it is predicted to gain under 4 meV more in the first or 8 meV in the second, and that gain is counted. One that runs out of steps may have up to 50 meV left. The size correction (after Kumagai and Oba) uses a static permittivity of 17.8 to 18.4 by axis.", "Each charge's spin was chosen at a k-point that splits degenerate levels, and in PBEsol unless another came close there, so a higher one may be the true one.", "The remaining notes are on the crystal's structure and ground state.", "The gap in r²SCAN is typically 20 to 30% too narrow, by our tests.", "With spin–orbit coupling a gap in r²SCAN is usually too narrow, so it needn't be nearer the real one than the gap without."], "caution": "Some of these results are doubtful; see the notes after them.", "values": {"host_band_gap_eV": 1.29}, "structure": {"cell": {"a": 6.371, "c": 12.482}, "sites": [["Hf", "4d", 0, 0.5, 0.25], ["Zr", "2a", 0, 0, 0], ["Pt", "8i", 0.2358, 0.2358, 0.1321], ["Sb", "4c", 0, 0.5, 0], ["Sb", "4e", 0, 0, 0.2662]], "relaxed_in": "r²SCAN", "starting_structure": "a calculated one from the Open Quantum Materials Database"}, "ground_state": {"method": "r²SCAN", "program": "our DFT code", "energy_above_hull_meV_per_atom": 0, "magnetic_order": "none"}, "notes_on_the_results": {"notes": ["VASP then ran DD-RSH-CAM on nine of the defect's structures and on the perfect cell, with the atoms held. Those are the states that were stable in r²SCAN or might become so, and the hybrid hasn't tested any other charge. The valence-band top is the perfect cell's highest level, moved by r²SCAN's step from its k-point to the true top, and the gap of 1.3 eV is DD-RSH-CAM's by our DFT code. These values leave out spin–orbit coupling, which narrows the ground state's gap by 0.15 eV. DD-RSH-CAM's share of exact exchange falls from 100% at short range to 6% at long range, which is the inverse of the crystal's electronic permittivity, and is half way between at 0.4 Å. Where a band edge is made of d levels whose shell isn't full, DD-RSH-CAM's gap can be far too wide: by 1 to 3 eV in the monoxides from MnO to NiO (Liu et al., 2020, J. Phys.: Condens. Matter 32, 015502). In our tests it is 0.7 eV too wide in TiO₂, whose shell is empty, and in LiCoO₂, whose cobalt has no moment, it is 6.5 eV where HSE06 gives 4.2.", "A carrier is widely spread in the hybrid. In so small a cell its exchange with itself and the size correction then make its level too deep, so that isn't settled. In our tests such acceptors came out 0.15 to 0.35 eV deeper than measured.", "A charge of +2 isn't counted, since its last carriers are probably the band's own, which only so small a cell holds near the defect.", "As the Fermi level rises through the gap, the defect's charge seems to go from +2 to 0, then −1, then −2, then −3, then −4. (+2/0) isn't settled, and came out 0.07 eV above the valence-band top and 1.22 eV below the conduction-band bottom. It takes more than one electron at once, but there the charge +1 lies 0.05 eV higher, so near that a negative U isn't shown. (0/−1) isn't settled, and came out 0.42 eV above the valence-band top and 0.87 eV below the conduction-band bottom. (−1/−2) isn't settled, and came out 0.53 eV above the valence-band top and 0.76 eV below the conduction-band bottom. (−2/−3) isn't settled, and came out 0.71 eV above the valence-band top and 0.58 eV below the conduction-band bottom. (−3/−4) isn't settled, and came out 0.83 eV above the valence-band top and 0.46 eV below the conduction-band bottom.", "Counting from the valence-band top, the study from r²SCAN's energies, in HSE06's gap of 1.5 eV, has (0/−1) at 0.34 eV; (−1/−2) at 0.46 eV; (−2/−3) at 0.65 eV; (−3/−4) at 0.77 eV. That puts (0/−1) 1.12 eV, (−1/−2) 1.01 eV, (−2/−3) 0.82 eV and (−3/−4) 0.69 eV below HSE06's conduction-band bottom. Not all of that study's levels are settled.", "At a charge of 0, its 4 nearest Pt (at first 2.69 Å away) move about 0.05 Å outwards, and its 4 nearest Sb (at first 3.19 Å away) move about 0.05 Å inwards. At a charge of −1, with one unpaired electron and 30% of the atoms' spin on four Pt, its 4 nearest Pt (at first 2.69 Å away) move about 0.05 Å outwards, and its 4 nearest Sb (at first 3.19 Å away) move about 0.1 Å inwards. At a charge of −2, with two unpaired electrons and 31% of the atoms' spin on four Pt and one Hf, its 4 nearest Pt (at first 2.69 Å away) move about 0.1 Å outwards, and its 4 nearest Sb (at first 3.19 Å away) move about 0.1 Å inwards. At a charge of +2, with two unpaired electrons, its 4 nearest Pt (at first 2.69 Å away) move by under 0.05 Å on average, and its 4 nearest Sb (at first 3.19 Å away) move about 0.05 Å inwards. At a charge of −3, with one unpaired electron, its 4 nearest Pt (at first 2.69 Å away) move about 0.1 Å outwards, and its 4 nearest Sb (at first 3.19 Å away) move about 0.1 Å inwards.", "At a charge of +2, 0, −1, −2 and −3 a carrier has a wide orbital, which in so small a cell gains up to 0.11 eV too much by exchange with itself, so it may be bound that much less.", "This method has missed carriers that trap themselves on low-spin Co in its oxides, so it may miss one on Pt here, and a level near a band edge may in truth be deeper. That near the valence-band top, and at so high a charge, (+2/0) may not lie in the gap at all, given the error of the correction for the cell's size.", "In r²SCAN another spin lay about as low at a charge of 0 and −1. The hybrid wasn't run with that spin, so such a charge may be more stable than it seems here."], "on_the_method": {"known_error": "This sort of defect wasn't checked systematically, but donors' levels deeper than 0.1 eV were 0.4 eV from measured ones on average, and anion vacancies' 0.2 eV."}}, "run_times": {"this_property": ["Our DFT code, r²SCAN DFPT permittivity and Born charges with their ground state (11 atoms, 75 k-points, further k-points of its own for the field's response): 55 s on 16 vCPUs (AMD EPYC).", "Our DFT code, RPA@r²SCAN dielectric matrix at one q-point with its ground state (11 atoms, 4 k-points, 1,057 empty bands, 150 eV screening cutoff): 47 s on 16 vCPUs (Intel Xeon).", "Our DFT code, DD-RSH-CAM single point (11 atoms, 75 k-points): 93 s on 16 vCPUs (Intel Xeon).", "Our DFT code, DD-RSH-CAM's screened stand-in single point with band energies (11 atoms, 75 k-points, bands at 5 k-points): 9.7 min on 16 vCPUs (Intel Xeon).", "Our DFT code, r²SCAN single point (11 atoms, 36 k-points): 18 s on 4 vCPUs (Intel Xeon).", "Our DFT code, HSE06 single point with band energies (11 atoms, 75 k-points, bands at 5 k-points): 4.5 min on 16 vCPUs (Intel Xeon).", "Our DFT code, r²SCAN single point with band energies (11 atoms, 75 k-points, bands at 4 k-points): 11 s on 4 vCPUs (Intel Xeon).", "Our DFT code, r²SCAN DFPT Γ-point phonons, permittivity and Born charges with their ground state (11 atoms, 75 k-points, further k-points of its own for the field's response): 86 s on 16 vCPUs (AMD EPYC).", "pydefect, finite-size charge corrections, 38 runs: 1 to 3 s each on 4 vCPUs (AMD EPYC), summing to 82 s.", "Its runs, timed or not, include those on the perfect crystal, and the semilocal search for the defect's structures."]}}